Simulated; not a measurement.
{"formula": "Cs3PmSb2O6", "space_group": "P-3m1", "property": "refractive index and optical absorption", "method": {"name": "r²SCAN by independent particles, moved to HSE06's gap, without excitons, local fields, phonons or spin–orbit coupling", "program": "our DFT code", "known_error": "We have no test with 4f electrons held in the core, and in our tests on 54 other crystals with direct gaps over 1.2 eV, it missed the refractive index measured below the gap by 3% on average."}, "notes": ["If p, d or f levels of Sb form a band edge, spin–orbit coupling mixes them, which can shrink the spread between polarisations. The 4f electrons of Pm are held in the core, so every transition from or to them is missing, and the real crystal can absorb light below these onsets.", "Spin–orbit coupling, which is left out, narrows the band gap by an estimated 0.05 eV, but hardly changes the least direct one.", "The onsets share the error of HSE06's gap. In our tests on six semiconductors with 4f electrons in the core, HSE06's gap was narrower than the measured one, mostly an edge of absorption, by 0.35 eV on average and by up to 0.6.", "The remaining notes are on the crystal's structure and ground state.", "Pm is calculated as trivalent, with its 4f electrons held in the core, so their moment and levels are left out. Its PAW file is pslibrary's, regenerated with an added f projector that was set by agreement with VASP.", "The gap in r²SCAN is usually too narrow, but the 4f levels that are left out, above all Pr's and Tb's, can really lie inside a wide gap, and make the real one narrower still.", "The ground state's values with spin–orbit coupling are our DFT code's without it, plus the changes that VASP finds in r²SCAN, since our DFT code can't add it with our PAW files that hold 4f electrons in the core."], "structure": {"cell": {"a": 6.336, "c": 7.925}, "sites": [["Cs", "1a", 0, 0, 0], ["Cs", "2d", "1/3", "2/3", 0.329], ["Pm", "1b", 0, 0, 0.5], ["Sb", "2d", "1/3", "2/3", 0.7857], ["O", "6i", 0.1764, 0.8236, 0.6724]], "relaxed_in": "r²SCAN", "starting_structure": "a calculated one from the Alexandria database"}, "values": {"refractive_index_at_long_wavelengths": 1.88, "electronic_permittivity": 3.55, "refractive_index_at_589_nm": 1.94, "refractive_index_at_589_nm_by_polarisation": {"across c": 1.96, "along c": 1.88}, "birefringence_at_long_wavelengths": 0.07, "birefringence_at_589_nm": 0.084, "abbe_number": 22, "onset_of_direct_absorption_at_1_per_μm_eV": 3.94, "onset_above_band_gap_eV": 0.01, "onset_of_direct_absorption_at_10_per_μm_eV": 4.3, "direct_absorption_at_589_nm_per_μm": 0, "efficiency_of_an_ideal_solar_cell_0.5_μm_thick_by_direct_absorption_percent": 0.0}, "ground_state": {"method": "r²SCAN", "program": "our DFT code", "energy_above_hull_meV_per_atom": 0, "magnetic_order_without_4f_moments": "none"}, "notes_on_the_results": {"notes": ["Every transition is moved up by 0.67 eV, which makes the least direct gap 3.94 eV, as in HSE06. That is also its band gap, to within 0.02 eV.", "The transition across r²SCAN's least direct gap, at Γ, is allowed: its Kane energy 2|p|²/m is 2.28 eV, as a mean over polarisations (3.4 across c and 0.00 along c). That is summed over the 2 transitions within about 0.03 eV of the lowest.", "Some polarisation reaches 1 per μm at 3.94 eV, and at 4.19 eV all of them do, a spread of 0.25 eV. By axis, it is first reached at 3.94 eV across c and 4.19 eV along c.", "Up to 11 eV, the mean ε₂, smoothed by 0.1 eV, has 5 peaks, of which the lowest in energy and the most prominent are 2.8 at 4.5 eV, 2.7 at 5.3 eV, 4.0 at 7.4 eV and 3.5 at 8.1 eV."]}, "run_times": {"this_property": ["Our DFT code, HSE06 single point with band energies (12 atoms, 18 k-points, bands at 4 k-points): 61 s on 16 vCPUs (Intel Xeon).", "Our DFT code, r²SCAN single point with independent-particle optics (12 atoms, 72 k-points, 109 bands, k·p interpolation between the k-points): 52 s on 4 vCPUs (Intel Xeon).", "Our DFT code, r²SCAN single point with independent-particle optics (12 atoms, 72 k-points, 1 k-point for the optics, 29 empty bands): 19 s on 4 vCPUs (Intel Xeon).", "Together these used 21 vCPU-minutes."]}}